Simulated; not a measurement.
{"formula": "NpPN", "space_group": "Cmcm", "property": "plasma frequency and Fermi velocity", "method": {"name": "r²SCAN", "program": "The DFT code and BoltzTraP2 26.3.1", "known_error": "In our tests on 28 metals, its plasma frequencies missed the measured ones by 13% in the median and were mostly too high, most of all in the magnets Fe and FeSn, at 1.7 and 2.6 times the measured."}, "notes": ["BoltzTraP2 interpolated the bands from 1252 irreducible k-points. The sums over the Fermi surface are at 300 K, without spin–orbit coupling. The plasma frequency is Drude's, unscreened. All electrons are taken to have one mean free path λ, which isn't calculated. Correlations that make electrons heavier are left out.", "In reality an actinide's 5f bands are much changed by spin–orbit coupling and by correlation, which are left out, so these figures are only a rough guide wherever those bands reach the Fermi level.", "These are the figures of the magnetic order that is given, and can change much with that order.", "The remaining notes are on the crystal's structure and ground state.", "A partly filled 5f shell has several states in r²SCAN, and a calculation can end in one that is up to 0.1 eV per atom above the lowest, with another gap and another ranking of the magnetic orders. In our tests, r²SCAN's volumes for metals with moments on uranium, plutonium or americium ran from 6% too small to 15% too large.", "The ground state's moments on neptunium are the spins alone, without the orbital moments that spin–orbit coupling brings. The real moments on neptunium, and their order, may be quite different, and in many such metals they vanish.", "DFT can miss strong correlation in the 5f bands of neptunium, so the real states at the Fermi level may be quite different.", "r²SCAN can give a metal moments that are too large, or that the real one lacks, and can choose the wrong order."], "caution": "The crystal's structure or ground state is in some doubt; see the notes after the results.", "values": {"plasma_frequency_eV": 2.49, "rms_fermi_velocity_1e5_m_per_s": 2.76, "resistivity_times_mean_free_path_1e-16_ohm_m2": 26.9, "lowest_plasma_frequency_eV": 0.46, "highest_plasma_frequency_eV": 3.9, "resistivity_times_mean_free_path_along_best_axis_1e-16_ohm_m2": 13.0, "resistivity_times_mean_free_path_along_worst_axis_1e-16_ohm_m2": 540}, "structure": {"cell": {"a": 3.849, "b": 12.879, "c": 3.864}, "sites": [["Np", "4c", 0, 0.1592, 0.25], ["P", "4c", 0, 0.4571, 0.25], ["N", "4c", 0, 0.7472, 0.25]], "relaxed_in": "r²SCAN", "starting_structure": "a calculated one from the Alexandria database"}, "ground_state": {"method": "r²SCAN", "program": "dft", "energy_above_hull_meV_per_atom": 123, "magnetic_order": "antiferromagnetic"}, "notes_on_the_results": {"notes": ["The plasma frequency is 3.90 eV along c, 1.79 along a and 0.46 along b, with a root mean square of 2.49. On their own k-mesh, these sums have 0.50 states per eV and atom at the Fermi level.", "The resistivity times λ is 13.0 × 10⁻¹⁶ Ω m² along c, 30.3 along a and 540 along b, with a harmonic mean of 26.9.", "The remaining notes are on the crystal's structure and ground state.", "Against the structure on which the magnetic orders were first compared, the lowest one's relaxation strains the crystal by up to 2.7% and shifts atoms by up to 0.06 Å."]}, "run_times": {"this_property": ["r²SCAN single point with band energies, 8 runs (12 atoms, 480 k-points, spin-polarised): from 45 s (bands at 320 k-points) to 1.9 min (bands at 626 k-points) on 16 vCPUs (Intel Xeon), summing to 9.8 min.", "BoltzTraP2, band interpolation and Boltzmann transport, 4 runs (12 atoms, 16 bands): from 7 s (78 irreducible k-points) to 13 s (1,252 irreducible k-points) on 4 vCPUs, summing to 38 s.", "Together these used 2.6 vCPU-hours."]}}